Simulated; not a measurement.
{"formula": "FePd2Pt", "space_group": "P4/mmm", "property": "magnetocrystalline anisotropy and orbital moments", "method": {"name": "r²SCAN with spin–orbit coupling, in the projected form, by second variation, summed by tetrahedra", "program": "dft", "known_error": "On 20 ferromagnetic metals in our tests, given their measured structures and orders, it had the measured easy direction for 16 and the anisotropy constant within a factor of two for 10, but another order can reverse its sign. r²SCAN has no unique form for spins that can tilt. On 60 random magnets with small cells, in the DFT code but with smearing, older PAW data and coarser k-meshes, the spin–orbit part in its multicollinear form, which we trust less, differed from the projected form's by a median of 21%, and had the other sign for 6. In the projected form, second variation came within 10% of self-consistent runs for 56 of the 58 of those that had both."}, "notes": ["The anisotropy field is 2K/M, the magnetic hardness is √(K/μ₀M²), and the bound on the energy product is for a coercivity as large as that field.", "With so heavy an element, second variation can be a third off a self-consistent result.", "The anisotropy is for 0 K, and includes the dipolar energy. We haven't tested the orbital moments against measurements.", "The remaining notes are on the crystal's structure and ground state.", "r²SCAN puts the magnetic metals Cr, Fe and Co too low in energy beside many of their compounds, so one that has been made can seem unstable, most of all where that element is among its competing phases.", "r²SCAN can give a metal moments that are too large, or that the real one lacks, and can choose the wrong order."], "values": {"anisotropy_constant_MJ_per_m3": 1.73, "anisotropy_energy_meV_per_magnetic_atom": 0.62, "easy_axis": "c", "direction_is_clear_of_the_k_point_error": true, "anisotropy_field_T": 4.7, "magnetic_hardness_parameter": 1.59, "bound_on_the_energy_product_kJ_per_m3": 171, "spin_magnetisation_T": 0.93, "orbital_moments_μB": {"spins along c": {"Fe": 0.083, "Pd": 0.028, "Pt": 0.113}, "spins along a": {"Fe": 0.069, "Pd": 0.017, "Pt": 0.131}}}, "structure": {"cell": {"a": 3.849, "c": 3.91}, "sites": [["Fe", "1a", 0, 0, 0], ["Pd", "2e", 0, 0.5, 0.5], ["Pt", "1c", 0.5, 0.5, 0]], "relaxed_in": "r²SCAN", "starting_structure": "a calculated one from the Alexandria database"}, "ground_state": {"method": "r²SCAN", "program": "dft", "energy_above_hull_meV_per_atom": 3, "magnetic_order": "ferromagnetic"}, "notes_on_the_results": {"notes": ["Spin–orbit coupling is added to the collinear state by second variation. In r²SCAN the spin moments within atomic spheres are Fe 3.57, Pd 0.38, Pt 0.44 μB. The magnetic atoms are taken to be those of Fe.", "The easy axis is c. Spins at right angles to it, along a, cost 0.62 meV per magnetic atom more, so K = 1.73 MJ/m³, to within about 0.11 from the k-points and how they are summed.", "In meV per magnetic atom, the energy along a less that along c is made of +0.66 from spin–orbit coupling in second variation with smearing, −0.03 from removing the smearing and +0.00 from the dipolar fields between the atoms (without a sample's shape). Half the change in each element's spin–orbit energy is Fe +0.50, Pd −0.24, Pt +0.32. That splits what two elements cause together equally between them, and would add up to the first part if second order were exact.", "Orbital moments are means over a site's atoms, projected on orthogonalised (Löwdin) atomic orbitals, in second variation, and positive where parallel to the atom's spin.", "The dipolar part is summed over the spin density of the run without spin–orbit coupling. It leaves out each atom's field on itself, taking an atom to be all the points that lie nearest to it.", "In its projected form, r²SCAN sees the spin density only along the direction that is being tested, so a tilt of the spins away from that direction has no exchange field.", "The finest k-mesh has 18,522 points. The directions' energies are summed on it by tetrahedra, which have no smearing but converge more slowly with the k-mesh. The density, the spin and orbital moments and the elements' shares have a Gaussian smearing of 0.1 eV. The PAW data and the cutoff, of 627 eV, are the defaults of the DFT code."]}, "run_times": {"this_property": ["r²SCAN single point (4 atoms, 686 k-points, spin-polarised): 12 s on 4 vCPUs (Intel Xeon).", "NumPy and SciPy, dipolar sum over the spin density: 2 s on 4 vCPUs (Intel Xeon).", "r²SCAN single point with force-theorem magnetic anisotropy, continued from the converged state, 2 runs (4 atoms, 686 k-points, spin-polarised): 89 s (5,488-point k-mesh for the non-self-consistent bands) and 2.5 min (18,522-point k-mesh for the non-self-consistent bands) on 4 vCPUs (Intel Xeon).", "Together these used 17 vCPU-minutes."]}}